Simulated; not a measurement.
{"formula": "Sr11Sb10", "space_group": "I4/mmm", "property": "magnetic moments under pressure", "method": {"name": "r²SCAN+rVV10, from cells of slightly less and more volume with the shape and atoms relaxed, at 0 K", "program": "dft", "known_error": "In our tests of r²SCAN on three strongly magnetic metals, the net moment's fall with pressure was within 12% of the measured one in two of them, but three times too small in YFe₂, and in 29 crystals whose d ln m/d ln V was 1 or more, another meta-GGA found no magnetic order in half, and typically differed by a factor of two in the rest."}, "notes": ["The values leave out spin–orbit coupling.", "The remaining notes are on the crystal's structure and ground state.", "A real form can lie above another if it is made at high pressure or temperature. DFT can also misrank two forms, as r²SCAN puts rutile above anatase, and hcp Co above bcc."], "caution": "Some of these results are doubtful; see the notes after them.", "values": {"log_moment_slope_with_log_volume": null, "hydrostatic_bulk_modulus_GPa": 37.4}, "structure": {"cell": {"a": 12.534, "c": 18.165}, "sites": [["Sr", "4e", 0, 0, 0.3379], ["Sr", "8h", 0.1681, 0.1681, 0], ["Sr", "16n", 0, 0.2518, 0.1886], ["Sr", "16n", 0, 0.3354, 0.3961], ["Sb", "4d", 0, 0.5, 0.25], ["Sb", "4e", 0, 0, 0.1248], ["Sb", "8h", 0.3818, 0.3818, 0], ["Sb", "8i", 0.3512, 0, 0], ["Sb", "16m", 0.2092, 0.2092, 0.3205]], "relaxed_in": "r²SCAN+rVV10", "starting_structure": "a measured one from the Crystallography Open Database"}, "ground_state": {"method": "r²SCAN+rVV10", "program": "dft", "energy_above_hull_meV_per_atom": 14, "magnetic_order": "ferromagnetic", "kind_of_order_is_decided_in_this_method": false}, "notes_on_the_results": {"notes": ["With 2% less and more volume (steps of 0.02 in ln V), and the shape and atoms relaxed, in the same magnetic order, the pressure changes by +0.78 and −0.71 GPa, which is a bulk modulus of 37.4 GPa. Each 1% of volume changes a by 0.30% and c by 0.39%.", "The moments are too weak for a slope, at 0.046 μB per atom. From the squeezed cell to the stretched one, the integral of the spin density's size is 0.047, 0.046 and 0.044 μB per atom.", "Its elastic constants didn't settle whether the structure is mechanically stable, and these results are for it with its symmetry kept.", "The remaining notes are on the crystal's structure and ground state.", "Another structure of this formula, one built by analogy with a form of Ba₁₁Sb₁₀, in space group Immm, lies 13 meV per atom below the crystal.", "The magnetic order is undecided, since a rougher run with opposed spins, which are slight within the atomic spheres, ended near or below parallel spins and wasn't followed up. DFT often gives a metal weak moments that the real one lacks, so this one's may not be real."]}, "run_times": {"this_property": ["r²SCAN+rVV10 relaxation in a fixed cell, 7 runs (42 atoms, 75 k-points, spin-polarised): from 2.5 min (3 steps) to 6.0 min (6 steps) on 16 vCPUs (Intel Xeon), summing to 27 min."]}}